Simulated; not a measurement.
{"formula": "RaCuOsO5", "space_group": "C2/c", "property": "Mössbauer parameters", "of": {"nucleus": "189Os"}, "method": {"name": "r²SCAN", "program": "dft", "known_error": "These runs use the DFT code's usual PAW data, as the ground state did."}, "notes": ["The parameters are for atoms at rest. Velocities are for the γ ray of 36.2 keV. They are calculated without the U, on the structure and in the magnetic order that r²SCAN+U gave. The coupling is eQVzz, for the ground level's tabulated quadrupole moment Q of +860 mb (Stone, IAEA, INDC(NDS)-0833, 2021).", "The hyperfine field rests on the calculated magnetic order, leaves out its orbital and dipolar parts, which can be as large, and isn't given as a value. It has hardly been tested at this nucleus, and may be several times off.", "The isomer shift is against a source of ¹⁸⁹Ir, from the density at the nucleus by a straight line that is fitted to the measured shifts of 5 sites. So few sites, none of them in an alloy, make the known error itself unsure, and three of them are complex ions, which we calculated in salts of our own choice. We haven't compared this nucleus's calculated couplings with measured ones.", "Spin–orbit coupling is left out, which can move the gradients at and beside Os. In our tests it moved some heavy elements' by next to nothing, and Bi's in Bi₂Se₃ by over half.", "The gradients are those of the magnetic state, whose order, uneven filling of the orbitals or slight distortion can give a site a gradient or an asymmetry that the structure's symmetry forbids.", "The gradient at Os depends on how its open d shell is filled, which spin–orbit coupling, left out here, can change. In our tests on four salts of Fe with nearly degenerate d orbitals, the splittings were mostly 1.6 to 3 times too large.", "The remaining notes are on the crystal's structure and ground state.", "Nearly all the compounds of Ra from which the hull is built are copies of like elements' compounds, so a missing competing phase is likelier than usual.", "r²SCAN+U can choose the wrong magnetic order, or give one to a crystal that really has none."], "caution": "The crystal's structure or ground state is in some doubt; see the notes after the results.", "values": {"sites": {"Os": {"isomer_shift_mm_per_s": -1.12, "quadrupole_coupling_mm_per_s": -7.53, "Vzz_1e21_V_per_m2": -10.6, "asymmetry": 0.66, "Vzz_axis": "at 45° to its shortest bond (to O)", "contact_hyperfine_field_T": null}}}, "structure": {"cell": {"a": 6.739, "b": 9.639, "c": 7.338, "beta": 107.78}, "sites": [["Ra", "4e", 0, 0.3398, 0.25], ["Cu", "4e", 0, 0.6881, 0.25], ["Os", "4a", 0, 0, 0], ["O", "4e", 0, 0.0498, 0.25], ["O", "8f", 0.087, 0.1793, 0.5847], ["O", "8f", 0.22, 0.4376, 0.9351]], "relaxed_in": "r²SCAN+U (U = 3 eV on Cu)", "starting_structure": "a guess, made by putting other elements into another crystal's structure, with its cell estimated from like compounds, by learned potentials and a fit to DFT's volumes"}, "ground_state": {"method": "r²SCAN+U", "program": "dft", "energy_above_hull_meV_per_atom": 52, "magnetic_order": "antiferromagnetic"}, "notes_on_the_results": {"notes": ["At Os the calculation gives a contact hyperfine field of size 28.1 T.", "By Löwdin's projections in the DFT code, Os's d orbitals hold 5.59 electrons, and dxy + dx²−y² − (dxz + dyz)/2 − dz² is +0.03, with z along the axis of Vzz. These counts move charge from anions to cations, so they compare only between sites with like neighbours, and to about 0.03 electron. A positive imbalance makes Vzz more positive, but uneven p orbitals, which aren't counted, often outweigh it.", "The remaining notes are on the crystal's structure and ground state.", "The crystal comes out as a metal with its U, which suits insulators: a U favours moments, and an order of charges or orbitals that would open a gap can be missed.", "Spin–orbit coupling takes the ground state's density of states at the Fermi level from 0.19 to 0.28 per eV per atom."]}, "run_times": {"this_property": ["r²SCAN single point with electric field gradients (32 atoms, 224 k-points, spin-polarised): 56 s on 16 vCPUs (AMD EPYC).", "r²SCAN single point with electric field gradients on a coarser k-mesh as a check (32 atoms, 120 k-points, spin-polarised): 86 s on 16 vCPUs (Intel Xeon).", "r²SCAN single point, 3 runs (32 atoms, spin-polarised): from 29 s (20 k-points) to 2.8 min (210 k-points) on 16 vCPUs (Intel Xeon), summing to 5.1 min.", "Together these used 2.0 vCPU-hours."]}}